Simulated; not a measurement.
{"formula": "C9H9ClN2O2", "space_group": "P-1", "property": "refractive index and optical absorption", "method": {"name": "r²SCAN+rVV10 by independent particles, moved to HSE06's gap, without excitons, local fields, phonons or spin–orbit coupling", "program": "dft", "known_error": "In our tests on three crystals of molecules or rare-gas atoms the refractive index was 6 to 9% too high, partly because their relaxed cells are denser than the measured ones."}, "notes": ["Local fields, which are strong in a molecule or a molecular ion, would lower the index most along its bonds, and can halve the birefringence, though they hardly changed a carbonate's.", "The onsets rest on HSE06's gap, which is too narrow in such crystals, and leave out excitons, which lower a real edge and so take back much of that error, or reverse it. In our two tests, that gap lay 0.3 and 0.4 eV above the measured edge of absorption.", "Coordinates of k are in the reciprocal axes of the conventional cell.", "The remaining notes are on the crystal's structure and ground state.", "In a crystal of molecules, the gap in r²SCAN+rVV10 was typically 35 to 45% narrower than by G₀W₀ in our tests."], "values": {"refractive_index_at_long_wavelengths": 1.89, "electronic_permittivity": 3.56, "refractive_index_at_589_nm": 2.0, "refractive_index_at_589_nm_by_polarisation": {"at 16° from a": 1.57, "at 4° from b": 1.97, "at 24° from c": 2.37}, "birefringence_at_long_wavelengths": 0.627, "birefringence_at_589_nm": 0.804, "abbe_number": 9.1, "onset_of_direct_absorption_at_1_per_μm_eV": 3.47, "onset_above_band_gap_eV": 0.09, "onset_of_direct_absorption_at_10_per_μm_eV": 3.47, "direct_absorption_at_589_nm_per_μm": 0, "efficiency_of_an_ideal_solar_cell_0.5_μm_thick_by_direct_absorption_percent": 1.4}, "structure": {"cell": {"a": 6.885, "b": 7.263, "c": 9.334, "alpha": 69.37, "beta": 88.15, "gamma": 88.46}, "sites": [["C", "2i", 0.0969, 0.0952, 0.2944], ["C", "2i", 0.1671, 0.1407, 0.1377], ["C", "2i", 0.1941, 0.3359, 0.042], ["C", "2i", 0.2257, -0.0003, 0.0725], ["C", "2i", 0.2408, 0.4341, 0.5665], ["C", "2i", 0.2623, 0.3843, 0.8927], ["C", "2i", 0.2847, 0.226, 0.8338], ["C", "2i", 0.341, 0.5815, 0.8211], ["C", "2i", 0.3738, 0.0965, 0.6328], ["H", "2i", 0.1002, 0.9387, 0.3691], ["H", "2i", 0.1388, 0.5144, 0.6149], ["H", "2i", 0.1694, 0.3898, 0.4815], ["H", "2i", 0.1707, 0.4502, 0.0908], ["H", "2i", 0.252, 0.0181, 0.6104], ["H", "2i", 0.2922, 0.6859, 0.8783], ["H", "2i", 0.3609, 0.5301, 0.5112], ["H", "2i", 0.4563, 0.1629, 0.5261], ["H", "2i", 0.4637, -0.0082, 0.7184], ["O", "2i", 0.0349, 0.2203, 0.3451], ["O", "2i", 0.4607, 0.6304, 0.7159], ["N", "2i", 0.2807, 0.0362, 0.9307], ["N", "2i", 0.307, 0.255, 0.6851], ["Cl", "2i", 0.2256, 0.751, 0.1879]], "relaxed_in": "r²SCAN+rVV10", "starting_structure": "a measured one from the Crystallography Open Database"}, "ground_state": {"method": "r²SCAN+rVV10", "program": "dft", "energy_above_hull_meV_per_atom": 315, "magnetic_order": "none"}, "notes_on_the_results": {"notes": ["Every transition is moved up by 0.75 eV, which makes the least direct gap 3.47 eV, as in HSE06. The band gap in HSE06 is 3.38 eV, and without phonons nothing is absorbed between the two.", "The transition across r²SCAN+rVV10's least direct gap, at a point near k = (−0.38, 0.15, 0.03), is allowed: its Kane energy 2|p|²/m is 1.19 eV, as a mean over polarisations.", "Some polarisation reaches 1 per μm at 3.47 eV, and at 3.68 eV all of them do, a spread of 0.21 eV. The first polarisation lies at 12° from c and the last at 18° from a, 86° apart.", "Up to 10 eV, the mean ε₂, smoothed by 0.1 eV, has 5 peaks, of which the lowest in energy and the most prominent are 8.8 at 3.8 eV, 2.4 at 5.2 eV, 1.1 at 6.1 eV and 1.8 at 7.5 eV.", "The remaining notes are on the crystal's structure and ground state.", "Its volume ends 7% smaller than in the measured structure from which it began. The calculation leaves out thermal and zero-point expansion."]}, "run_times": {"this_property": ["HSE06 single point with band energies (46 atoms, 24 k-points, bands at 7 k-points): 27 s on 32 vCPUs (AMD EPYC).", "r²SCAN+rVV10 single point with independent-particle optics (46 atoms, 36 k-points, 18-point k-mesh for the optics, 182 bands, k·p interpolation between the k-points): 29 s on 16 vCPUs (AMD EPYC).", "r²SCAN+rVV10 single point with independent-particle optics (46 atoms, 36 k-points, 1 k-point for the optics, 64 empty bands): 24 s on 16 vCPUs (AMD EPYC).", "Together these used 29 vCPU-minutes."]}}